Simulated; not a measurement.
{"formula": "RbSH", "space_group": "R3m", "property": "electric field gradients and quadrupole couplings", "method": {"name": "r²SCAN+rVV10", "program": "dft", "known_error": "In our tests on 74 crystals, 83 quadrupole couplings of various elements lay typically 10% from the measured ones, and within 25% four times in five, though small ones can be far off."}, "notes": ["The gradients are for atoms at rest. Vzz is the tensor's principal value of largest size. A coupling is the size of eQVzz/h, for the isotope's tabulated quadrupole moment Q (Stone, IAEA, INDC(NDS)-0833, 2021).", "Our tests had no ²H.", "The remaining notes are on the crystal's structure and ground state.", "The gap in r²SCAN+rVV10 is typically 20 to 30% too narrow, by our tests."], "structure": {"cell": {"a": 5.181, "c": 9.881}, "sites": [["Rb", "3a", 0, 0, 0], ["H", "3a", 0, 0, 0.3657], ["S", "3a", 0, 0, 0.5019]], "relaxed_in": "r²SCAN+rVV10", "starting_structure": "a calculated one from the Alexandria database"}, "values": {"sites": {"Rb": {"Vzz_1e21_V_per_m2": 1.54, "asymmetry": 0.0, "Vzz_axis": "along c", "isotope": "87Rb", "quadrupole_coupling_size_MHz": 4.99, "highest_NQR_line_MHz": 2.49}, "H": {"Vzz_1e21_V_per_m2": 2.3, "asymmetry": 0.0, "isotope": "2H", "quadrupole_coupling_size_MHz": 0.159, "highest_NQR_line_MHz": 0.119}, "S": {"Vzz_1e21_V_per_m2": 20.0, "asymmetry": 0.0, "isotope": "33S", "quadrupole_coupling_size_MHz": 33.6, "highest_NQR_line_MHz": 16.8}}}, "ground_state": {"method": "r²SCAN+rVV10", "program": "dft", "energy_above_hull_meV_per_atom": 16, "magnetic_order": "none"}, "notes_on_the_results": {"notes": ["The remaining notes are on the crystal's structure and ground state.", "The crystal lies 16 meV per atom above another structure of this formula, one built by analogy with a form of CsHS, in space group I4/m."]}, "run_times": {"this_property": ["r²SCAN+rVV10 single point with electric field gradients (3 atoms, 676 k-points): 8 s on 4 vCPUs (Intel Xeon)."]}}